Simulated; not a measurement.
{"step": "cyclo[C(CHC)CCHCHCH]* → CCHCHCHCCHC*", "face": "Rh(211)", "about": "Part of a network of reactions for the thermal atomic layer deposition of Rh on itself. The slab was cut from the crystal at rev-vdW-DF2's lattice (a = 3.811 Å), and is 8.4 Å thick, with its lowest 50% of atoms held. It has (111) terraces three atoms wide, between (100) steps. In rev-vdW-DF2's tests of this slab with Cl, CO and an adatom, a finer k-mesh than the energies' moved an energy of adsorption by up to 0.02 eV (1.3%), a wider cell (where the site was the same) by 0.006 eV (0.4%), and more held layers by 0.03 eV (1.7%), where the percentages are of those energies' mean size. The clean slab has no moment in rev-vdW-DF2, but r²SCAN+rVV10 has a magnetic state that is 2 meV an atom lower, which isn't used.", "method": "Plane-wave PAW DFT in our DFT code. rev-vdW-DF2 made the structures and vibrations, from starts that learned potentials proposed, and r²SCAN+rVV10, optB88-vdW and RPBE are single points on those structures. optB88-vdW is close kin to rev-vdW-DF2, so their agreement shows little, and RPBE has no dispersion, so it binds large fragments too weakly. A star marks what is adsorbed. Each fragment is alone in its cell on a clean face, where a film that grows is crowded and rough. Energies are electronic, with no zero-point energy unless they say so. The slab is Rh72, with its lowest 36 atoms held, in a cell of 1.07 nm² by 25 Å, with a dipole correction. Its k-mesh is 2×2 shifted for structures and 3×3 for energies, which are extrapolated from a Gaussian smearing of 0.2 eV. Each energy had a search for lower electronic states. rev-vdW-DF2's also tested for a magnet, and the other methods have spin only where it found one. Wavenumbers are with the slab held still, so by the reduced mass the stretch of a bond to one of its atoms is too low, by up to about half where that atom is much the lighter. Reactants and products are each at their lowest found, and apart, from runs that aren't among those timed here. Atoms count as bonded within 1.22 times the sum of their covalent radii plus 0.1 Å, and hollows of different stacking aren't told apart.", "search": "The learned potential PET-MAD began 18 scans and 40 guesses with the bonds half made, and refined the lowest, which it also tried at 24 other places. Another learned potential climbed from 32 copies of the lowest tops. DFT tried 2 of the lowest paths, and a lower one may exist. Moves between sites and conformers are taken to be faster than the step. One calculator jumped between all these structures, which is the likely cause of any warning on its trajectory's energy.", "known_errors": ["Against 15 barriers of small molecules on Ru, Rh, Ir and NiAl, derived from measurements (three are those of functionals that match molecular beams, one of them RPBE), the mean absolute error was 0.41 eV (46% of the mean size) in rev-vdW-DF2, 0.50 (55%) in r²SCAN+rVV10, 0.35 (39%) in optB88-vdW and 0.16 (18%) in RPBE. On average rev-vdW-DF2 put the 7 from the gas 0.56 eV (77%) too low, the 5 splittings on the surface 0.29 eV (31%) too low and the 3 recombinations 0.28 eV (22%) too high. In rev-vdW-DF2, 29 differences between them of over 0.2 eV (0.87 on average) were 58% off, and 86% had the right sign. So rev-vdW-DF2 missed our pass mark (0.2 eV and 25%, with differences under 50% off and 85% right in sign). RPBE met it. Trends between faces are barely tested. No measured case had a halogen, a precursor or a large ligand, or was on Mo or a silicide.", "A random 162 steps were searched again on PET-MAD alone, about three times as hard and from another seed. In rev-vdW-DF2 its top was over 0.1 eV lower (about 14% of a typical barrier) in 24, and that much higher in 11. Only 10 of the lower ones were converged saddles that lead to the products, and those were at most 0.5 eV lower.", "As a test of the program alone, VASP made r²SCAN+rVV10 single points on the same structures for 1099 steps of smaller fragments without spin. Its barriers differed from our DFT code's by a mean 0.004 eV (0.6% of their mean size), and by at most 0.03."], "outcome": "The top is a saddle that was converged on DFT's forces, with a negative curvature along its mode. DFT relaxations from its two sides gave the structures before and after it. Those could stop at 0.05 eV/Å, so either may be a shelf and no true minimum.", "top_above_the_reactants_eV": {"rev-vdW-DF2": 0.97, "r²SCAN+rVV10": 1.06, "optB88-vdW": 0.99, "RPBE": 0.99, "range": "0.09 eV, 9% of their mean size (0.09 eV without RPBE)"}, "reaction_energy_eV": {"rev-vdW-DF2": -0.22, "r²SCAN+rVV10": -0.21, "optB88-vdW": -0.23, "RPBE": -0.28, "range": "0.07 eV, 30% of their mean size (0.02 eV without RPBE)", "signs": "agree"}, "rates": {"about": "By transition-state theory, at kT/h over the highest in free energy of the top and the two sides, with no tunnelling, diffusion or count of equivalent paths. Where two fragments meet, a constant is per site, and is to be multiplied by both coverages. The adsorbate's atoms vibrate harmonically on a rigid slab, with imaginary modes and those under 50 cm⁻¹ raised to that, which understates the entropy of what is loosely bound.", "°C": [200, 300, 400], "forward": {"rev-vdW-DF2_zero_point_change_to_the_top_eV": -0.09, "rev-vdW-DF2_prefactor_over_the_top_at_300_°C_per_s": "1.3e+13", "log10_rate_constant_per_s": {"rev-vdW-DF2": [3.7, 5.4, 6.6], "r²SCAN+rVV10": [2.7, 4.6, 5.9], "optB88-vdW": [3.5, 5.2, 6.5], "RPBE": [3.5, 5.2, 6.4], "range": [1.0, 0.8, 0.7], "range_without_RPBE": [1.0, 0.8, 0.7]}}, "backward": {"rev-vdW-DF2_zero_point_change_to_the_top_eV": -0.06, "rev-vdW-DF2_prefactor_over_the_top_at_300_°C_per_s": "1.2e+13", "log10_rate_constant_per_s": {"rev-vdW-DF2": [1.0, 3.2, 4.7], "r²SCAN+rVV10": [0.1, 2.5, 4.1], "optB88-vdW": [0.7, 2.9, 4.5], "RPBE": [0.1, 2.4, 4.1], "range": [0.9, 0.8, 0.6], "range_without_RPBE": [0.9, 0.7, 0.6]}}}, "in_rev-vdW-DF2": {"apart": {"cyclo[C(CHC)CCHCHCH]*": "C to 3 Rh; C to 1 Rh (×4); C to 2 Rh (×2)", "CCHCHCHCCHC*": "C to 3 Rh (×3); C to 1 Rh (×3); C to 2 Rh"}, "along_the_path": {"before": {"eV_against_the_top_on_the_structures_mesh": -0.63, "parting_C4–C5_Å": 1.49, "bonded": "C to 3 Rh; C to 1 Rh (×5); C to 2 Rh"}, "top": {"eV_against_the_top_on_the_structures_mesh": 0.0, "parting_C4–C5_Å": 1.94, "bonded": "C to 3 Rh (×2); C to 1 Rh (×3); C to 2 Rh (×2)"}, "after": {"eV_against_the_top_on_the_structures_mesh": -1.16, "parting_C4–C5_Å": 2.81, "bonded": "C to 3 Rh (×3); C to 1 Rh (×3); C to 2 Rh"}}, "at_the_top": {"bonds_to_the_slab_Å": {"C1–Rh(s)": [1.97, 1.99, 2.07], "C2–Rh(s)": [2.4], "C4–Rh(s)": [2.25, 2.25], "C5–Rh(s)": [1.96, 2.05, 2.34], "C6–Rh(s)": [2.4, 2.48], "C8–Rh(s)": [2.25], "C10–Rh(s)": [2.08]}, "own_bonds_Å": {"C1–C2": 1.46, "C2–C4": 1.48, "C5–C6": 1.45, "C6–C8": 1.44, "C4–C10": 1.45, "C8–C10": 1.45}, "bader_charge_e": -0.83, "bader_charges_e": {"C1": -0.34, "C2": -0.07, "C4": -0.16, "C5": -0.28, "C6": -0.09, "C8": -0.09, "C10": -0.07}, "work_function_eV": {"clean": 5.15, "with_it": 4.5}, "d_band_centre_of_the_bonded_atoms_when_clean_eV": -1.78, "largest_move_of_a_slab_atom_Å": 0.22, "wavenumbers_cm-1": "465i 147 215 225 275 292 353 402 447 483 494 519 554 622 722 738 748 793 853 955 990 1038 1077 1092 1105 1231 1272 1323 1335 2943 3036 3057 3071", "structure_Å": "C1 0.00 0.00 0.22; C2 -1.11 -0.42 1.06; H3 -0.89 -0.82 2.07; C4 -2.43 0.24 0.90; C5 -3.06 1.98 0.33; C6 -4.30 2.06 1.08; H7 -4.68 3.04 1.38; C8 -4.61 0.88 1.83; H9 -5.31 0.90 2.67; C10 -3.52 -0.07 1.80; H11 -3.36 -0.76 2.64; Rh(s) -0.43 -0.89 -1.50; Rh(s) 1.93 -0.07 -0.52; Rh(s) -0.05 1.75 -0.67; Rh(s) -1.77 -2.49 0.05; Rh(s) -2.53 0.82 -1.27; Rh(s) -4.05 -1.07 0.06; Rh(s) -4.61 2.55 -1.33; Rh(s) -2.13 3.43 -0.61; Rh(s) -6.06 0.75 0.12"}}, "run_times": ["a search for a fragment's poses with the learned potential PET-MAD (83 atoms): 842 s on 16 vCPUs (Intel Xeon).", "a search for a step's saddles with the learned potential PET-MAD (83 atoms): 380 s on 16 vCPUs (Intel Xeon).", "rev-vdW-DF2 search for a saddle and its ends in our DFT code, with the learned potential PET-MAD choosing the steps (83 atoms): 633 s on 16 vCPUs (AMD EPYC).", "rev-vdW-DF2 relaxation of a slab in our DFT code (72 atoms): 34 s on 16 vCPUs (AMD EPYC).", "rev-vdW-DF2 single point on a slab in our DFT code, with a search for lower electronic states, 3 runs (72 to 83 atoms): 25 to 657 s each on 16 vCPUs (AMD EPYC, Intel Xeon).", "r²SCAN+rVV10 single point on a slab in our DFT code, with a search for lower electronic states, 2 runs (72 to 83 atoms): 122 to 183 s each on 16 vCPUs (AMD EPYC).", "optB88-vdW single point on a slab in our DFT code, with a search for lower electronic states, 2 runs (72 to 83 atoms): 38 to 59 s each on 16 vCPUs (AMD EPYC).", "RPBE single point on a slab in our DFT code, with a search for lower electronic states, 2 runs (72 to 83 atoms): 29 to 43 s each on 16 vCPUs (AMD EPYC).", "searches for saddles and their ends with a learned potential, and not DFT (83 atoms): 29 s on one shared H100.", "rev-vdW-DF2 force constants of an adsorbate by finite differences in our DFT code, 2 runs (83 atoms): 1,604 to 2,155 s each on 16 vCPUs (Intel Xeon)."]}